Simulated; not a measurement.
{"formula": "Hf4CrZn3", "space_group": "P4/mmm", "property": "relaxed structure and formation energy", "method": {"name": "r²SCAN", "program": "dft", "known_error": "On magnetic metals in our tests, it missed measured formation enthalpies by 0.08 eV per atom and volumes by 2% on average. Its competing phases and elements may have used any of our builds. Put on one zero, their energies agreed within 0.13 meV per atom in nine of ten, but about one magnetic run in fifty ended in another state."}, "notes": ["A learned potential took the relaxation's first steps, and DFT finished it. No distortion of lower symmetry was looked for, except any that an order of spins or orbitals brings, so the crystal may be unstable against one.", "The values with spin–orbit coupling rest on a further run, with no atom moved and the spins started along c. All the others leave it out.", "The hull is built from a list of measured and predicted phases of these elements, in the same method. Most of those were relaxed by a learned potential and then loosely by DFT, which in a few left the potential's cell as it was.", "In our tests the cohesive energies of 22 transition metals missed by 0.4 eV per atom on average, and a compound carries its elements' errors in proportion.", "The states at the Fermi level are averaged over about 0.1 eV.", "A label such as Hf1 counts that element's sites, in the structure's order.", "Our list of phases has no other structure of this formula, so none was compared.", "r²SCAN puts the magnetic metals Cr, Fe and Co too low in energy beside many of their compounds, so one that has been made can seem unstable, most of all where that element is among its competing phases. In our tests, the formation energies of CoSb, Co₂P, Zr₂Co, HfCo₂, FeGe, FeSi and Cr₃Si lay about 0.1 to 0.2 eV per atom above measured ones, but those of Pt's alloys with Cr or Fe (CrPt₃, FePt, FePt₃ and Fe₃Pt) lay about as far below.", "r²SCAN can give a metal moments that are too large, or that the real one lacks, and can choose the wrong order."], "caution": "Some of these results are doubtful; see the notes after them.", "structure": {"cell": {"a": 3.253, "c": 13.279}, "sites": [["Hf", "2g", 0, 0, 0.1215], ["Hf", "2g", 0, 0, 0.3743], ["Cr", "1c", 0.5, 0.5, 0], ["Zn", "1d", 0.5, 0.5, 0.5], ["Zn", "2h", 0.5, 0.5, 0.2493]], "relaxed_in": "r²SCAN", "before_relaxation": {"source": "a calculated one from the Alexandria database", "space_group": "P4/mmm", "cell": {"a": 3.274, "c": 13.232}, "sites": [["Hf", "2g", 0, 0, 0.1147], ["Hf", "2g", 0, 0, 0.3724], ["Cr", "1c", 0.5, 0.5, 0], ["Zn", "1d", 0.5, 0.5, 0.5], ["Zn", "2h", 0.5, 0.5, 0.2461]]}}, "values": {"formation_energy_eV_per_atom": -0.152, "energy_above_hull_meV_per_atom": 47, "cohesive_energy_eV_per_atom": 4.32, "band_gap_eV": 0.0, "states_at_fermi_level_per_eV_per_atom": 0.49, "unenhanced_sommerfeld_coefficient_mJ_per_K2_per_mol_of_atoms": 1.15, "density_g_per_cm3": 11.37, "volume_Å3_per_atom": 17.57, "magnetic_order": "ferromagnetic", "kind_of_order_is_decided_in_this_method": false, "net_moment_μB_per_formula_unit": 1.37, "formation_energy_with_spin_orbit_eV_per_atom": -0.155, "band_gap_with_spin_orbit_eV": 0.0, "states_at_fermi_level_with_spin_orbit_per_eV_per_atom": 0.49, "dimensions_of_bonding": 3, "is_polar": false, "nearest_neighbours_Å": {"Hf–Cr": 2.81, "Hf–Zn": 2.84}, "neighbours": {"Hf1": "4 Cr at 2.81 Å, 4 Zn at 2.86 Å and 6 Hf (1 at 3.23, 4 at 3.25 and 1 at 3.36 Å)", "Hf2": "8 Zn at 2.84 Å and 6 Hf (4 at 3.25, 1 at 3.34 and 1 at 3.36 Å)", "Cr": "8 Hf at 2.81 Å, 4 Cr at 3.25 Å and 2 Zn at 3.31 Å", "Zn1": "8 Hf at 2.84 Å and 6 Zn (4 at 3.25 and 2 at 3.33 Å)", "Zn2": "8 Hf (4 at 2.84 and 4 at 2.86 Å), 5 Zn (4 at 3.25 and 1 at 3.33 Å) and 1 Cr at 3.31 Å"}, "lowest_mixture_of_other_formulas": [{"formula": "Hf2Zn", "space_group": "I4/mmm", "share_of_atoms": 0.469, "formation_energy_eV_per_atom": -0.202, "structure_is_from": "the Materials Project"}, {"formula": "Hf6Zn7", "space_group": "R-3m", "share_of_atoms": 0.406, "formation_energy_eV_per_atom": -0.256, "structure_is_from": "OQMD"}, {"formula": "Cr", "share_of_atoms": 0.125}], "energy_above_that_mixture_meV_per_atom": 47}, "notes_on_the_results": {"notes": ["The formation energy is relative to hcp Hf, antiferromagnetic bcc Cr and hcp Zn.", "The magnetic order is undecided, since the lowest states are too close to rank with confidence."]}, "run_times": {"relaxation_and_ground_state": ["The learned potential PET-OMat, first guess at the structure, which DFT may not use (8 atoms): 11 s on 4 vCPUs (AMD EPYC).", "r²SCAN single point, 13 runs: from 10 s (8 atoms, 288 k-points, light settings) to 61 s (8 atoms, 800 k-points, spin-polarised) on 4 vCPUs (AMD EPYC), summing to 7.7 min.", "r²SCAN single point, 8 runs (spin-polarised): from 16 s (16 atoms, 128 k-points, light settings) to 2.0 min (32 atoms, 162 k-points) on 16 vCPUs (AMD EPYC), summing to 6.1 min.", "r²SCAN relaxation, 4 runs (spin-polarised): from 19 s (8 atoms, 256 k-points, 7 steps) to 89 s (32 atoms, 64 k-points, 6 steps) on 16 vCPUs, summing to 3.2 min.", "r²SCAN relaxation (8 atoms, 256 k-points, 5 steps): 18 s on 4 vCPUs (AMD EPYC).", "r²SCAN single point (8 atoms, 256 k-points, spin-polarised, light settings): 40 s on 4 vCPUs (AMD EPYC).", "r²SCAN single point with band energies (8 atoms, 800 k-points, bands at 169 k-points, spin-polarised): 14 s on 16 vCPUs (AMD EPYC).", "r²SCAN single point with density of states (8 atoms, 243 k-points, 1,944-point k-mesh for the density of states, spin-polarised): 15 s on 16 vCPUs (AMD EPYC).", "r²SCAN+SOC single point with density of states (8 atoms, 243 k-points, 1,944-point k-mesh for the density of states): 59 s on 16 vCPUs (AMD EPYC).", "Together these used 3.5 vCPU-hours."]}}